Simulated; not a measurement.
{"formula": "Sr2RhO4", "space_group": "I4_1/acd", "property": "magnetic ground state among collinear orders", "method": {"name": "r²SCAN", "program": "dft", "known_error": "On oxides and halides that come out as metals without a U in our tests, it told rightly whether a magnet has a net moment or is an antiferromagnet in 25 of 44, and gave moments to 32 of 38 that have no magnetic order. Its competing phases and elements may have used one too. Put on one zero, their energies agreed within 0.13 meV per atom in nine of ten, but about one magnetic run in fifty ended in another state."}, "notes": ["The moments are spins alone, and a site's is that within a sphere whose radius is about 0.4 of its atom's shortest bond. That holds only a third to three quarters of a 4d or 5d ion's spin.", "A label such as O2 counts that element's sites, in the structure's order.", "Without a U, r²SCAN can turn an insulating oxide or halide with moments into a metal.", "r²SCAN can give a metal moments that are too large, or that the real one lacks, and can choose the wrong order."], "caution": "Some of these results are doubtful; see the notes after them.", "structure": {"origin_choice": 2, "cell": {"a": 5.448, "c": 25.834}, "sites": [["Sr", "16d", 0, 0.25, 0.0508], ["Rh", "8a", 0, 0.25, 0.375], ["O", "16d", 0, 0.25, 0.2953], ["O", "16f", 0.2004, 0.4504, 0.125]], "relaxed_in": "r²SCAN", "starting_structure": "a calculated one from the Materials Project"}, "values": {"magnetic_order": "ferromagnetic", "kind_of_order_is_decided_in_this_method": false, "net_moment_μB_per_formula_unit": 1.0, "magnetisation_T": 0.12, "site_moments_μB": {"Rh": 0.52, "O2": 0.14}, "spin_polarisation_at_fermi_level_percent": -100, "whole_band_gap_of_the_insulating_spin_eV": 1.05, "list_of_orders": [{"order": "parallel spins", "energy_meV_per_magnetic_atom": 0}, {"order": "spins opposed in none of the Rh–Rh pairs at 3.85 Å and half at 7.01 Å", "energy_meV_per_magnetic_atom": 0.7}, {"order": "spins opposed in none of the Rh–Rh pairs at 3.85 Å and all at 7.01 Å", "energy_meV_per_magnetic_atom": 1.4}, {"order": "parallel spins (0.5 μB on only half of the Rh)", "energy_meV_per_magnetic_atom": 32}]}, "measured": ["Measurements find no magnetic order, at a low temperature (quoted by Liu et al., arXiv:0804.0762, 2008)."], "ground_state": {"method": "r²SCAN", "program": "dft", "energy_above_hull_meV_per_atom": 0}, "notes_on_the_results": {"notes": ["By their coarse meshes of k-points, the list's energies can be several meV off.", "The polarisation is averaged over about 0.1 eV, and is negative since it favours the minority spin.", "The magnetic order is undecided, since the lowest states are too close to rank with confidence. One of them has opposed spins and no net moment, and the values are for another. The pairs that O bridges at over 140° are Rh–O–Rh at 3.85 Å (158°).", "This is the lowest state found from 12 collinear starts. The list's distances and energies, per Rh, are from rougher runs with fewer k-points, on the structure relaxed from parallel spins. With the full k-points, and relaxed only where that promised a gain, the best other state of short period lies 1.1 meV per Rh higher. An order that turns over less often, as with two layers up and two down, lies closer to parallel spins, at +0.5 meV per Rh with the full k-points, but isn't counted as the best other state. The list leaves out further states, from +40 up.", "The Rh ions lie on a symmetry axis and, by a rough count from the net moment, may have their d level partly filled. Uniform strains that split it led to no clearly lower state, but no run started from a Jahn–Teller distortion that alternates from ion to ion. So r²SCAN could have missed a gap that needs such a distortion, or an order of the orbitals or charges.", "It is a half-metal, with its gap in the majority spin.", "The ground state leaves out spin–orbit coupling, which is strong on Rh, and can change or remove the moments, and with them the order and any gap."]}}